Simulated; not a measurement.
{"material": "P6₃/mmc Er(0001) on Fm-3m Pb(111)", "family": "joints between two conductors", "design": {"substrate": "Pb", "film": "Er", "fit": 1}, "method": "One abrupt interface between two stoichiometric slabs in vacuum, at 0 K, with the film strained to the substrate. Indices are on the axes of each space group's standard setting. Each crystal was relaxed beforehand in r²SCAN+rVV10 in VASP. The learned potential PET-MAD ranked its faces and endings, and with D3 chose the arrangement, and but for magnetic metals and some other magnets set the film's thinning and inner displacements and each slab's far face, which DFT holds as they are. r²SCAN+rVV10 in our DFT code (PAW, 480 eV, dipole correction) relaxed up to 6 Å on each side of the interface, and the same atoms of each slab alone, for up to three pairs of endings. The values are those of the pair with the highest work of separation less the cost of its two cuts, which is the potential's less what the bare slabs gain in DFT.", "check_against_measurements": {"summary": "The works were compared with published values for 30 pairs. The 6 pairs of solid elements, whose values rest on estimated surface energies, were 0.27 J/m² off (root mean square), but the 24 of a metal on a carbide, nitride or boride, mostly measured as liquid drops and then raised by 28% (the median by which the solid metals' calculated surface energies exceed their liquids' measured surface tensions), were 1.3 J/m² too high on average, and their differences hardly beat predicting none (1.15 against 1.26 J/m²). The work functions of 41 faces, nearly all of elements, were 0.31 eV off, and 0.11 eV too low on average. Works between other compounds, and the distance, are unchecked. About a fifth of the library was added after this comparison: most of its magnets, ordered alloys and semimetals, every crystal of over 24 atoms, and those with Pr, Nd or a noble gas.", "properties": {"work of separation": {"bar": "missed, with an error in a change of 1.18 J/m², against a bar of 0.45 and 1.44 for predicting no change", "least_change_taken_as_resolved": "1.45 J/m²"}, "contact potential": {"bar": "missed, with an error in a change of 0.41 eV, against a bar of 0.30 and 0.82 for predicting no change", "least_change_taken_as_resolved": "0.45 eV"}}}, "known_limit": "Where our DFT code holds a lanthanide's 4f shell in the core, it uses pslibrary's PAW files with an added f projector. That projector was set by agreement with VASP, so a repeat in VASP isn't wholly independent.", "warnings": ["The 4f electrons of Er are held in the core, as for a trivalent atom, by pslibrary's PAW files with an added f projector that was set by agreement with VASP.", "Nothing tests how far the two crystals would react in time, or whether this interface could be grown. Other faces, endings or oxygen contents can give very different values."], "substrate": {"formula": "Pb", "space_group": "Fm-3m", "lattice_lengths_A": [4.963, 4.963, 4.963], "face": "(111)", "cells_in_the_ending": 1, "outer_planes_before_relaxing": "Pb, Pb at 2.9 Å", "bare_work_function_eV": 3.67}, "film": {"formula": "Er", "space_group": "P6_3/mmc", "lattice_lengths_A": [3.568, 3.568, 5.516], "face": "(0001)", "cells_in_the_ending": 1, "outer_planes_before_relaxing": "Er, Er at 2.8 Å", "note": "The lattice lengths are the unstrained crystal's, and the bare levels the strained film's.", "bare_work_function_eV": 3.45}, "fit": "1 cell of Er(0001) on 1 of Pb(111), with [1-210] along [10-1], in 10.7 Å² and 10 atoms; the film is strained by −1.7% and −1.7% in the plane and +1.5% along its normal", "values": {"work_of_separation_J_per_m2": 2.13, "shortest_distance_across_A": 3.31, "contact_potential_eV": -0.22}, "standard_errors": {}, "definitions": {"work_of_separation_J_per_m2": "The energy to part the interface into two relaxed slabs, with the film still strained.", "shortest_distance_across_A": "The shortest distance between an atom of the substrate and one of the film.", "contact_potential_eV": "The film's work function less the substrate's, on the bare faces that join."}, "search": ["the learned potential PET-MAD, with D3's dispersion, relaxed 32 placings, and has a work of separation of 2.10 J/m² for this one", "Er ends, before relaxing and in one cell of its face, in Er, Er at 2.8 Å", "the potential has no spin, and was given Y in place of Er"], "other_endings": [], "bonding": "shortest distance across 3.31 Å (Er–Pb, the film's atom first); contacts within 1.17 times their covalent radii and 0.7 Å of both atoms' shortest: Er–Pb 28.1 per nm² at 3.31–3.37 Å", "structure": {"cell_A": [[3.509, 0.0, 0.0], [-1.755, 3.039, 0.0], [0.0, 0.0, 40.32]], "symbols": "Pb Pb Pb Pb Pb Er Er Er Er Er", "substrate_atoms": 5, "positions_from_the_learned_potential_A": [[0.01, 2.03, 7.3], [0.0, 0.0, 10.05], [1.75, 1.01, 12.98], [0.04, 2.07, 15.87], [1.23, 2.89, 18.77], [-0.55, 1.86, 33.02], [1.2, 0.85, 30.21], [-0.56, 1.86, 27.28], [1.19, 0.85, 24.34], [-0.57, 1.84, 21.44]], "relaxed_positions_A": [[0.01, 2.03, 7.3], [0.0, 0.0, 10.05], [1.75, 1.01, 12.98], [0.06, 1.98, 15.88], [1.23, 2.94, 18.8], [-0.52, 1.85, 32.76], [1.22, 0.85, 29.95], [-0.53, 1.86, 27.02], [1.2, 0.86, 24.24], [-0.59, 1.9, 21.45]], "largest_force_eV_per_A": 0.022}, "run_times": ["structure search with the learned potential PET-MAD and D3 (10 atoms): 55 s on 16 vCPUs (AMD EPYC).", "r²SCAN+rVV10 relaxation of a slab in our DFT code, 3 runs (5 to 10 atoms): 24 to 48 s each on 16 vCPUs (AMD EPYC, Intel Xeon).", "r²SCAN+rVV10 single point of a slab in our DFT code, 3 runs (5 to 10 atoms): 13 to 61 s each on 16 vCPUs (AMD EPYC, Intel Xeon)."]}